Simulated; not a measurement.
{"formula": "CsBaSbF6", "space_group": "P3", "property": "Mössbauer parameters", "of": {"nucleus": "121Sb"}, "method": {"name": "r²SCAN", "program": "dft", "known_error": "In our tests its isomer shifts missed 16 measured ones by 0.5 mm/s on average, and its quadrupole couplings missed 83 measured ones of various elements, three of them Sb's, by 10% in the median."}, "notes": ["The parameters are for atoms at rest. Velocities are for the γ ray of 37.13 keV. The coupling is eQVzz, for the ground level's tabulated quadrupole moment Q of −543 mb (Stone, IAEA, INDC(NDS)-0833, 2021).", "The isomer shift is against InSb, from the density at the nucleus by a straight line that is fitted to the measured shifts of 16 sites. In our tests that line put InSb itself at +0.47 mm/s, and not at zero. How well it ranks similar crystals hasn't been tested.", "Spin–orbit coupling is left out, which can move the gradients at and beside Sb. In our tests it moved some heavy elements' by next to nothing, and Bi's in Bi₂Se₃ by over half.", "The remaining notes are on the crystal's structure and ground state.", "The gap of a halide in r²SCAN is typically 25 to 35% too narrow, by our tests."], "structure": {"cell": {"a": 6.72, "c": 4.163}, "sites": [["Cs", "1a", 0, 0, 0], ["Ba", "1b", "1/3", "2/3", 0.4099], ["Sb", "1c", "2/3", "1/3", 0.7842], ["F", "3d", 0.0575, 0.4483, 0.9058], ["F", "3d", 0.4041, 0.2678, 0.4763]], "relaxed_in": "r²SCAN", "starting_structure": "a calculated one from the Alexandria database"}, "values": {"sites": {"Sb": {"isomer_shift_mm_per_s": -8.43, "quadrupole_coupling_mm_per_s": 9.94, "Vzz_1e21_V_per_m2": -22.7, "asymmetry": 0, "Vzz_axis": "along c"}}}, "ground_state": {"method": "r²SCAN", "program": "dft", "energy_above_hull_meV_per_atom": 46, "magnetic_order": "none"}, "notes_on_the_results": {"notes": ["By Löwdin's projections, Sb's valence shell holds 1.76 s and 1.46 p electrons, of which the p orbital along the axis of Vzz holds 0.59 electrons, and the two across it 0.43 each on average. These counts move charge from anions to cations, so they compare only between sites with like neighbours, and to about 0.03 electron. In our tests an imbalance of under 0.2 electron followed the gradient poorly. In a few test crystals an s electron was worth about −19 mm/s of shift, and a p electron +1."]}, "run_times": {"this_property": ["r²SCAN single point with electric field gradients (9 atoms, 243 k-points): 21 s on 4 vCPUs (Intel Xeon).", "r²SCAN single point (9 atoms, 243 k-points): 30 s on 4 vCPUs (Intel Xeon).", "Together these used 3.4 vCPU-minutes."]}}